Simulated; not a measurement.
{"formula": "SrPtGa", "space_group": "P6_3/mmc", "property": "Bader charges", "method": {"name": "r²SCAN, with Bader's analysis of the density", "program": "our DFT code", "known_error": "In our tests on over 100 crystals, our DFT code's and VASP's mean charges of an element differed by 0.01 e in the median, and by about 0.3 e at most, in perchlorates, where our DFT code's match a calculation with all the electrons."}, "notes": ["A Bader charge is not an oxidation state: in a salt it's usually smaller, and in an alloy it also counts how the atoms share the space.", "Our own script averages the atoms' charges, and gives any maximum of the density on a bond between two like atoms of a non-metal or metalloid to those atoms.", "Electrons between the atoms, as in an electride, count as an atom's unless the density has a maximum there.", "The values leave out spin–orbit coupling."], "caution": "The crystal's structure or ground state is in some doubt; see the notes after the results.", "structure": {"cell": {"a": 4.323, "c": 8.943}, "sites": [["Sr", "2a", 0, 0, 0], ["Pt", "2c", "1/3", "2/3", 0.25], ["Ga", "2d", "1/3", "2/3", 0.75]], "relaxed_in": "r²SCAN", "starting_structure": "a calculated one from the Alexandria database"}, "values": {"mean_charges_e": {"Sr": 1.41, "Pt": -1.54, "Ga": 0.13}, "mean_basin_volumes_Å3": {"Sr": 19.2, "Pt": 32.8, "Ga": 20.3}}, "ground_state": {"method": "r²SCAN", "program": "our DFT code", "energy_above_hull_meV_per_atom": 22, "magnetic_order": "none"}, "notes_on_the_results": {"notes": ["The remaining notes are on the crystal's structure and ground state.", "The crystal lies 22 meV per atom above another structure of this formula, one from Alexandria in space group P2_13."]}, "run_times": {"this_property": ["Our DFT code, r²SCAN single point with Bader charges (6 atoms, 864 k-points): 14 s on 4 vCPUs (AMD EPYC)."]}}